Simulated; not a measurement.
{"formula": "Ag3Bi3SnSe8", "space_group": "R-3m", "property": "Seebeck coefficient against doping and temperature", "of": {"carriers": "electrons"}, "method": {"name": "Boltzmann equation at a constant relaxation time, on r²SCAN's bands with spin–orbit coupling and without rVV10", "program": "The DFT code and BoltzTraP2 26.3.1", "known_error": "In our tests on six undoped semimetals at 300 K, it had the wrong sign in four, and missed the measured coefficients by 9 to 177 μV/K. In later tests with the DFT code on ScAs and WSi₂, whose bands overlap by over 1 eV, it had the right signs, and missed their small coefficients by up to 7 μV/K. In our tests on 18 doped crystals with gaps under 1 eV in r²SCAN, it missed 76 measured coefficients by 24 μV/K in the median, and nine in ten by under 100."}, "notes": ["BoltzTraP2 interpolated the bands from 433 k-points that symmetry leaves distinct, and misses further points near the edges by about 3 meV.", "Each mass is that of one parabolic band with as many electrons and the same conductivity or Seebeck coefficient. Those are of the electrons alone, and count the undoped crystal's own among them.", "The values without an axis are for grains of all orientations side by side.", "While one sign of carrier conducts, the coefficient depends on how the relaxation time changes with energy, and not on its length. The second set of values has scattering in proportion to the density of states, which in doped crystals missed measurements by more, nearly always falling short, and sometimes had the wrong sign.", "Doping only moves the Fermi level in the static crystal's bands, which is crude at 10²¹ per cm³. Phonon drag and polarons are left out, and whether the crystal can be so doped or so heated isn't calculated.", "The remaining notes are on the crystal's structure and ground state.", "r²SCAN+rVV10 puts Cu's and Ag's filled d levels too high, so such a compound's gap is typically 0.6 to 1.1 eV too narrow, and can close."], "caution": "Some of these results are doubtful; see the notes after them.", "structure": {"cell": {"a": 8.208, "c": 19.684}, "sites": [["Ag", "9d", 0.5, 0, 0.5], ["Bi", "9e", 0.5, 0, 0], ["Sn", "3a", 0, 0, 0], ["Se", "6c", 0, 0, 0.2458], ["Se", "18h", 0.1549, 0.8451, 0.0832]], "relaxed_in": "r²SCAN+rVV10", "starting_structure": "a calculated one from the Alexandria database"}, "values": {"net_doping_per_cm3": [1e+18, 1e+19, 1e+20, 1e+21], "seebeck_coefficient_microvolt_per_K": {"300 K": [81, -143, -70, -28], "600 K": [94, 43, -131, -57], "900 K": [94, 78, -65, -84]}, "seebeck_coefficient_with_scattering_by_density_of_states_microvolt_per_K": {"300 K": [-81, -147, -30, 8], "600 K": [-55, -73, -59, 18], "900 K": [-29, -34, -53, 11]}, "seebeck_coefficient_by_axis_microvolt_per_K": {"a": {"300 K": [65, -146, -70, -28], "600 K": [77, 27, -131, -55], "900 K": [78, 62, -74, -82]}, "c": {"300 K": [143, -128, -74, -30], "600 K": [150, 98, -130, -62], "900 K": [143, 128, -32, -95]}}, "conductivity_over_relaxation_time_1e18_per_ohm_m_s": {"300 K": [0.44, 0.7, 5.6, 37], "600 K": [2.6, 2.6, 5.5, 33], "900 K": [6.4, 6.3, 7.0, 29]}, "conductivity_over_relaxation_time_by_axis_1e18_per_ohm_m_s": {"a": {"300 K": [0.53, 0.86, 6.8, 44], "600 K": [3.0, 3.0, 6.6, 39], "900 K": [7.3, 7.2, 8.2, 34]}, "c": {"300 K": [0.28, 0.38, 3.2, 23], "600 K": [1.8, 1.7, 3.2, 20], "900 K": [4.7, 4.6, 4.5, 18]}}, "undoped_seebeck_coefficient_microvolt_per_K": {"300 K": 124, "600 K": 99, "900 K": 96}, "undoped_seebeck_coefficient_with_scattering_by_density_of_states_microvolt_per_K": {"300 K": -49, "600 K": -53, "900 K": -29}, "undoped_seebeck_coefficient_by_axis_microvolt_per_K": {"a": {"300 K": 108, "600 K": 82, "900 K": 80}, "c": {"300 K": 183, "600 K": 154, "900 K": 145}}, "undoped_conductivity_over_relaxation_time_1e18_per_ohm_m_s": {"300 K": 0.46, "600 K": 2.6, "900 K": 6.5}, "undoped_conductivity_over_relaxation_time_by_axis_1e18_per_ohm_m_s": {"a": {"300 K": 0.55, "600 K": 3.0, "900 K": 7.3}, "c": {"300 K": 0.3, "600 K": 1.8, "900 K": 4.7}}, "undoped_carriers_of_each_sign_per_cm3": {"300 K": 3e+18, "600 K": 2e+19, "900 K": 5.7e+19}, "fermi_level_above_the_conduction_band_bottom_eV": {"300 K": [-0.02, 0.01, 0.15, 0.39], "600 K": [-0.01, 0.01, 0.12, 0.37], "900 K": [0.01, 0.02, 0.09, 0.35]}, "conductivity_mass_in_electron_masses": {"300 K": [0.47, 0.47, 0.5, 0.76], "600 K": [0.5, 0.5, 0.54, 0.86], "900 K": [0.6, 0.6, 0.63, 0.99]}, "seebeck_mass_in_electron_masses": {"300 K": [0.51, 0.5, 0.52, 0.95], "600 K": [0.56, 0.57, 0.66, 0.96], "900 K": [0.73, 0.73, 0.78, 1.0]}, "highest_power_factor_over_relaxation_time_1e10_W_per_m_K2_s": {"300 K": 6.8, "600 K": 17, "900 K": 24}, "doping_at_that_power_factor_per_cm3": {"300 K": 4e+20, "600 K": 4e+20, "900 K": 6e+20}, "seebeck_coefficient_at_that_power_factor_microvolt_per_K": {"300 K": -58, "600 K": -96, "900 K": -110}, "with_a_coefficient_of_at_least_100_microvolt_per_K": {"highest_power_factor_over_relaxation_time_1e10_W_per_m_K2_s": {"300 K": 3.0, "600 K": 17}, "doping_at_that_power_factor_per_cm3": {"300 K": 4e+19, "600 K": 4e+20}, "seebeck_coefficient_at_that_power_factor_microvolt_per_K": {"300 K": -114, "600 K": -101}}, "gap_of_these_bands_eV": 0.09}, "ground_state": {"method": "r²SCAN+rVV10", "program": "dft", "energy_above_hull_meV_per_atom": 5, "magnetic_order": "none"}, "notes_on_the_results": {"notes": ["The undoped crystal's own electrons and holes change the coefficient by 10 μV/K or more up to 10¹⁹ per cm³ at 300 K, up to 10²⁰ at 600 K and up to 10²⁰ at 900 K, and the second set's often at heavier doping and lower temperature too. Those values, of which some even have their sign reversed, hang on the gap, and on giving electrons and holes the same relaxation time. r²SCAN usually makes a gap too narrow. HSE06 gives these bands a gap of 0.45 eV.", "The bands have a gap of 0.09 eV, against a gap of 0.08 eV without spin–orbit coupling. A narrow gap or an overlap can change much with the method, and these results with it.", "Within 0.3 eV of their bottom, the conduction bands have minima at Γ (one valley), at the zone-boundary point k = (0.5, 0, 0.5) (3 valleys, 0.23 eV higher) and at Γ (one valley, 0.25 eV higher). Here k is in the reciprocal axes of the conventional cell. Valleys with a barrier of under 15 meV between them count as one.", "If the real crystal has a gap, even HSE06 may leave it too narrow or closed, since the structure was relaxed without one, which can move the bonds that set it.", "The undoped values hang on the gap, and the coefficient above all on the assumption that electrons and holes have the same relaxation time. At 300, 600 and 900 K the two sets disagree even in its sign, so the bands alone don't settle it.", "The highest power factor is sought among the dopings of 10¹⁷ to 10²¹ per cm³ that give the coefficient the carriers' own sign, and leave the Fermi level within 0.5 eV of the gap. At 300 and 600 K its coefficient is under 100 μV/K in size, so the carriers' own conduction of heat would leave a poor thermoelectric."]}, "run_times": {"this_property": ["r²SCAN single point, 2 runs (15 atoms): 24 s (3×3×3 k-mesh) and 37 s (5×5×5 k-mesh) on 4 vCPUs (Intel Xeon).", "r²SCAN single point with band energies (15 atoms, 4×4×4 k-mesh, bands at 61 k-points): 20 s on 16 vCPUs (Intel Xeon).", "r²SCAN single point with band energies, 2 runs (15 atoms, 4×4×4 k-mesh): 28 s (bands at 19 k-points) and 28 s (bands at 15 k-points) on 4 vCPUs (Intel Xeon).", "r²SCAN+SOC single point with band energies, 5 runs (15 atoms, 4×4×4 k-mesh): from 31 s (bands at 19 k-points) to 3.1 min (bands at 142 k-points) on 16 vCPUs (Intel Xeon), summing to 8.8 min.", "BoltzTraP2, band interpolation and Boltzmann transport (15 atoms, 10 bands, 433 irreducible k-points): 9 s on 4 vCPUs (Intel Xeon).", "BoltzTraP2, band interpolation and search for valleys (15 atoms, 10 bands, 433 irreducible k-points): 7 s on 4 vCPUs (Intel Xeon).", "Together these used 2.6 vCPU-hours."]}}